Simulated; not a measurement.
{"material": "amorphous Si₆₁La₃₉ oxynitride with 17% N", "nominal_atomic_percent": {"La": 14.64, "N": 10.62, "O": 51.84, "Si": 22.9}, "how_its_cells_were_made": "The learned potential PET-MAD-S 1.6 cooled 6 melts of about 100 atoms (starting temperature 3400 to 4200 K) at 75 to 92 K/ps, with its pressure corrected to DFT's, to 45% of their starting temperature, and then to 300 K in a few ps. VASP, in r²SCAN+rVV10 without spin, then relaxed each glass's atoms and volume at 0 K. Springs kept the hot anions from pairing. So fast a quench leaves more disorder than a real glass has, and the composition may really crystallise or unmix.", "cell": "Number 1 of 6. One cell's values scatter about the glass's.", "atoms_in_the_cell": {"La": 15, "N": 11, "O": 52, "Si": 23}, "structure": {"method": "A learned potential's quench, last relaxed in r²SCAN+rVV10 by our DFT code.", "cubic_cell_side_angstrom": 11.269, "positions_angstrom": {"La": [[10.51, 10.42, 10.88], [0.29, 11.22, 4.3], [9.16, 2.21, 1.86], [7.36, 6.77, 8.04], [7.12, 10.24, 3.52], [3.39, 9.33, 3.49], [4.38, 1.42, 1.98], [7.88, 4.96, 4.7], [5.13, 4.76, 11.1], [4.87, 1.01, 5.76], [5.11, 4.2, 7.25], [3.72, 9.28, 10.58], [2.4, 1.46, 9.54], [1.8, 5.8, 3.78], [8.16, 0.02, 7.38]], "N": [[3.66, 9.07, 7.93], [4.41, 0.16, 8.96], [0.44, 6.45, 5.81], [6.81, 1.08, 10.17], [9.97, 8.46, 1.01], [1.91, 2.17, 0.68], [9.82, 5.73, 0.33], [8.32, 3.45, 11.09], [2.46, 4.83, 0.14], [4.91, 10.91, 0.57], [6.04, 9.01, 9.26]], "O": [[3.34, 2.51, 7.02], [9.43, 0.86, 3.98], [8.07, 9.55, 5.64], [0.04, 0.37, 9.14], [8.02, 7.59, 10.48], [0.87, 2.1, 7.55], [1.72, 10.89, 11.25], [1.59, 4.23, 6.23], [9.26, 1.02, 11.0], [0.79, 8.19, 7.98], [7.63, 4.51, 7.09], [3.35, 4.18, 3.57], [8.8, 2.3, 8.62], [5.83, 6.41, 6.02], [10.9, 6.63, 2.74], [6.06, 2.03, 7.75], [10.31, 4.27, 6.81], [2.32, 0.14, 2.54], [1.75, 8.87, 5.75], [7.18, 0.73, 5.2], [8.69, 9.78, 9.19], [10.45, 7.51, 9.75], [5.4, 3.63, 2.06], [9.22, 8.42, 3.63], [7.1, 0.81, 1.68], [3.43, 10.5, 5.51], [3.59, 7.09, 4.57], [11.15, 3.62, 10.74], [1.71, 10.96, 7.35], [1.71, 7.33, 10.38], [7.48, 9.96, 0.24], [9.27, 4.78, 8.98], [2.29, 7.18, 1.78], [5.71, 8.36, 3.96], [5.01, 11.18, 3.6], [5.67, 5.75, 3.54], [4.56, 2.73, 9.83], [7.86, 2.83, 3.75], [4.13, 6.91, 11.24], [10.51, 8.87, 5.91], [10.47, 0.22, 6.53], [1.64, 1.77, 5.02], [0.73, 5.63, 8.44], [11.14, 0.54, 1.74], [8.63, 6.95, 5.87], [8.8, 2.48, 6.21], [0.46, 9.13, 3.14], [5.52, 3.53, 4.88], [0.38, 4.3, 1.89], [5.95, 10.51, 6.94], [9.24, 4.63, 2.77], [5.8, 5.46, 9.01]], "Si": [[5.08, 9.97, 8.18], [1.87, 2.62, 6.34], [2.7, 9.77, 6.78], [9.64, 4.37, 10.53], [0.32, 0.53, 7.59], [10.35, 5.35, 1.9], [8.36, 1.77, 4.83], [8.97, 3.66, 7.6], [1.43, 0.65, 1.26], [5.2, 6.97, 4.62], [10.52, 8.25, 2.57], [1.23, 3.74, 0.52], [9.55, 7.33, 11.13], [4.95, 4.23, 3.5], [8.28, 2.02, 10.19], [6.53, 0.06, 0.33], [0.64, 7.09, 9.17], [5.46, 1.49, 9.18], [0.53, 7.99, 6.37], [9.09, 8.37, 5.3], [0.38, 5.17, 6.88], [7.48, 9.15, 10.08], [2.58, 6.49, 0.34]]}}, "density": {"method": "The volume that VASP's r²SCAN+rVV10 gave after the learned potential's quench.", "known_error": "It was 4% from the measured density (root mean square) in 45 oxide glasses and dense films.", "g_per_cm3": 4.31}, "thermal_conductivity": {"method": "Calculated by the harmonic theory of Allen and Feldman, in r²SCAN+rVV10 without spin, by our plane-wave PAW DFT code. That relaxed the cell's atoms again at its volume, to 0.003 eV/Å, and found its force constants by perturbation theory, at 500 eV and Γ. They were interpolated to 4×4×4 wavevectors, with the long-ranged forces of the Born charges. A mode's diffusivity sums its couplings to the others by the heat flux, and we gave that sum's delta function a Gaussian's standard deviation of 1.3 meV, which is four spacings of the lower half of the modes. The modes have Bose–Einstein statistics, and the structure is frozen at every temperature. Anharmonicity, the long free paths of sound waves, any electrons' heat and a film's interfaces are left out.", "known_error": "It usually reads low, and it failed its check on films. For about 55 bulk oxide glasses at room temperature, it gave a median 0.8 of the measured value, and 0.65 to 1.1 for eight in ten. About a quarter of those were measured as diffusivities, which we multiplied by our own heat capacities. For 19 oxide and nitride films the median was 0.8 too, but that range was 0.5 to 1.6, and it predicted the changes between one laboratory's films no better than assuming none. In–Zn and In–Ga–Zn oxides read 0.45 to 0.75, and no oxide of Hf or Zr could be checked. Other temperatures are nearly unchecked, and the cold values can be much lower still, as Si₃N₄'s was at 100 K.", "at_300_k_w_per_m_k": 0.679, "along_x_y_and_z_at_300_k_w_per_m_k": [0.639, 0.682, 0.716], "by_temperature_w_per_m_k": {"100 K": 0.36, "150 K": 0.482, "200 K": 0.57, "250 K": 0.633, "300 K": 0.679, "400 K": 0.741, "500 K": 0.779, "600 K": 0.803}}, "dielectric_response": {"method": "Perturbation theory in r²SCAN+rVV10 by our DFT code, on a shifted 2×2×2 mesh, with the ions' part from the harmonic modes at Γ. One soft mode can dominate that part in a cell.", "known_error": "These weren't themselves checked against measurements. In 356 oxide cells both constants were a median 2% above those of a method in VASP, whose static constant erred by about 25% against measured oxides. That one was 1.6 to 1.8 times too high for five of nine films with much La or Zr, and only 0.4 to 0.6 of the four highest measured constants, those of Nb₂O₅, SrTa₂O₆, LaLuO₃ and a bismuth borate.", "electronic_dielectric_constant": 3.39, "static_dielectric_constant": 12.8, "mean_born_charges_e": {"La": 4.01, "N": -2.36, "O": -2.08, "Si": 3.21}}, "run_times": ["r²SCAN+rVV10 relaxation, perturbation theory with a field and Allen–Feldman sums in our DFT code (101 atoms): 507 s on 16 vCPUs (AMD EPYC)."]}